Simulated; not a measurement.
{"formula": "Ba3P2S8", "space_group": "R-3m", "property": "lattice thermal conductivity", "of": {"temperature_K": 300}, "method": {"name": "harmonic phonons by finite displacements in r²SCAN+rVV10", "program": "Our DFT code for the forces and phonopy 4.13 for the interpolation, with our own scripts for the force constants and sums", "known_error": "In our tests of r²SCAN, 11 of 136 crystals with a measured structure had an imaginary mode, and in 7 crystals whose lowest mode was at 20i to 73i cm⁻¹, VASP's lay within 9 cm⁻¹ of it."}, "notes": ["Wavevectors q are in the reciprocal axes of the conventional cell.", "The remaining notes are on the crystal's structure and ground state.", "The gap in r²SCAN+rVV10 is typically 20 to 30% too narrow, by our tests."], "caution": "Some of these results are doubtful; see the notes after them.", "structure": {"cell": {"a": 6.585, "c": 26.016}, "sites": [["Ba", "3a", 0, 0, 0], ["Ba", "6c", 0, 0, 0.2129], ["P", "6c", 0, 0, 0.4093], ["S", "6c", 0, 0, 0.3316], ["S", "18h", 0.1644, 0.8356, 0.1019]], "relaxed_in": "r²SCAN+rVV10", "starting_structure": "a calculated one from the Open Quantum Materials Database"}, "values": {"conductivity_W_per_m_K": null}, "ground_state": {"method": "r²SCAN+rVV10", "program": "our DFT code", "energy_above_hull_meV_per_atom": 41, "magnetic_order": "none"}, "notes_on_the_results": {"notes": ["No conductivity was calculated, since the Boltzmann equation needs every phonon to be real.", "There are imaginary modes at 2 of the 4 wavevectors that were calculated. The lowest calculated mode is 35i cm⁻¹ at q = (0, 0, 3/2). It has 61% of its kinetic energy on S and 36% on Ba, and moves the atoms mostly perpendicular to c. S moves furthest. So the crystal would distort at 0 K, unless zero-point motion prevents it. Heat can make such a structure stable, which harmonic phonons can't show.", "The remaining notes are on the crystal's structure and ground state.", "The crystal lies 41 meV per atom above another structure of this formula, one from the Materials Project in space group P2_1/c."]}, "run_times": {"this_property": ["Our DFT code, r²SCAN+rVV10 single point (13 atoms, 128 k-points): 19 s on 4 vCPUs (Intel Xeon).", "Our DFT code, r²SCAN+rVV10 single point, 44 runs: from 9 s (13 atoms, 128 k-points) to 52 s (26 atoms, 64 k-points) on 16 vCPUs, summing to 19 min.", "Our DFT code, r²SCAN DFPT permittivity and Born charges with their ground state (13 atoms, 49 k-points, further k-points of its own for the field's response): 25 s on 16 vCPUs (Intel Xeon).", "phonopy, phonon spectrum and thermal properties from given force constants (13 atoms): 3 s on 4 vCPUs (AMD EPYC).", "phonopy, phonon density of states from given force constants (13 atoms): 2 s on 4 vCPUs (AMD EPYC).", "Together these used 5.2 vCPU-hours."]}}